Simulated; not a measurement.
{"series": "Al0.75Sc0.25N with n Ga on cation sites, in a cell of 48 formula units, as a film at -3% strain", "what_changes": "the number n", "about": "These values are gathered from the members' own records, and the series may have further members that aren't given here. A pair of members is compared in the methods that have both. The methods disagree on it if two put it in opposite orders, each by more than any stated margin, and it's otherwise too close to tell if one is within that margin. Signs are counted likewise. A percentage is null where the mean size is within the margin. Agreement between methods doesn't show that they're right.", "quantities": [{"quantity": "the wurtzite phase's gap, in eV", "methods_and_checks": ["DFT, from structures that the learned potential PET-MAD proposed. Each semilocal functional has its own relaxations, and any other method is a single point on those of r²SCAN+rVV10. A film is a bulk cell, strained from its own composition's stress-free wurtzite phase. The gap counts a defect's level. The nearest checks against measurements follow. The HSE06 gap, against AlScN, AlBN, AlYN and ZnMgO films: 12% off on 13 values (mark 10%); the changes are 39% off; 7 of 8 go the right way. This missed our marks."], "members": [{"member": "n = 0 (Al36Sc12N48)", "r²SCAN+rVV10": 4.05, "r²SCAN": 4.07, "PBEsol": 3.61, "LDA": 3.59, "HSE06": 4.96}, {"member": "n = 4 (Al32Sc12Ga4N48)", "r²SCAN+rVV10": 4.03, "r²SCAN": 4.05, "PBEsol": 3.59, "LDA": 3.57, "HSE06": 4.94}, {"member": "n = 8 (Al28Sc12Ga8N48)", "r²SCAN+rVV10": 3.93, "r²SCAN": 3.96, "PBEsol": 3.5, "LDA": 3.48, "HSE06": 4.84}], "agreement": {"margin": 0.03, "all methods": {"on_each_member's_sign": {"agree": 3, "disagree": 0}, "on_each_pair's_order": {"agree": 2, "disagree": 0, "too_close_to_tell": 1}}, "r²SCAN against r²SCAN+rVV10": {"on_each_member's_sign": {"agree": 3, "disagree": 0}, "on_each_pair's_order": {"agree": 2, "disagree": 0, "too_close_to_tell": 1}, "mean_difference": 0.0233, "mean_absolute_difference_as_percent_of_the_mean_size": 0.6, "mean_absolute_difference_in_changes_between_members_as_percent_of_their_mean_size": 8.3}, "PBEsol against r²SCAN+rVV10": {"on_each_member's_sign": {"agree": 3, "disagree": 0}, "on_each_pair's_order": {"agree": 2, "disagree": 0, "too_close_to_tell": 1}, "mean_difference": -0.437, "mean_absolute_difference_as_percent_of_the_mean_size": 10.9, "mean_absolute_difference_in_changes_between_members_as_percent_of_their_mean_size": 8.3}, "LDA against r²SCAN+rVV10": {"on_each_member's_sign": {"agree": 3, "disagree": 0}, "on_each_pair's_order": {"agree": 2, "disagree": 0, "too_close_to_tell": 1}, "mean_difference": -0.457, "mean_absolute_difference_as_percent_of_the_mean_size": 11.4, "mean_absolute_difference_in_changes_between_members_as_percent_of_their_mean_size": 8.3}, "HSE06 against r²SCAN+rVV10": {"on_each_member's_sign": {"agree": 3, "disagree": 0}, "on_each_pair's_order": {"agree": 2, "disagree": 0, "too_close_to_tell": 1}, "mean_difference": 0.91, "mean_absolute_difference_as_percent_of_the_mean_size": 22.7, "mean_absolute_difference_in_changes_between_members_as_percent_of_their_mean_size": 0.0}}}, {"quantity": "the barrier to uniform reversal by the layered hexagonal structure, in meV per formula unit", "methods_and_checks": ["DFT, from structures that the learned potential PET-MAD proposed. Each semilocal functional has its own relaxations, and any other method is a single point on those of r²SCAN+rVV10. A film is a bulk cell, strained from its own composition's stress-free wurtzite phase. A barrier is its top over the starting state, so it leaves out the larger climb from any lower structure on the way. Barriers have no measured values. The nearest checks against measurements follow, for r²SCAN+rVV10. The steepest slope of a uniform reversal's energy against its polarisation, in stress-free cells, against alloy films' coercive fields: 4.0 times as large on 9 values (mark 50%). This missed our marks. In clamped AlScN it's 6 times. Films switch by nuclei and moving walls. That slope's relative changes, against those of coercive fields: the changes are 39% off; 12 of 14 go the right way. This met our marks."], "members": [{"member": "n = 0 (Al36Sc12N48)", "r²SCAN+rVV10": 529.9, "r²SCAN": 534.4, "PBEsol": 482.7, "LDA": 488.7, "HSE06": 523.5}, {"member": "n = 4 (Al32Sc12Ga4N48)", "r²SCAN+rVV10": 553.7, "r²SCAN": 555.7, "PBEsol": 509.6, "LDA": 520.1, "HSE06": 548.5}, {"member": "n = 8 (Al28Sc12Ga8N48)", "r²SCAN+rVV10": 572.1, "r²SCAN": 569.0, "PBEsol": 531.1, "LDA": 545.1, "HSE06": 566.9}], "agreement": {"margin": 2.0, "all methods": {"on_each_member's_sign": {"agree": 3, "disagree": 0}, "on_each_pair's_order": {"agree": 3, "disagree": 0}}, "r²SCAN against r²SCAN+rVV10": {"on_each_member's_sign": {"agree": 3, "disagree": 0}, "on_each_pair's_order": {"agree": 3, "disagree": 0}, "mean_difference": 1.13, "mean_absolute_difference_as_percent_of_the_mean_size": 0.6, "mean_absolute_difference_in_changes_between_members_as_percent_of_their_mean_size": 18.0}, "PBEsol against r²SCAN+rVV10": {"on_each_member's_sign": {"agree": 3, "disagree": 0}, "on_each_pair's_order": {"agree": 3, "disagree": 0}, "mean_difference": -44.1, "mean_absolute_difference_as_percent_of_the_mean_size": 8.0, "mean_absolute_difference_in_changes_between_members_as_percent_of_their_mean_size": 14.7}, "LDA against r²SCAN+rVV10": {"on_each_member's_sign": {"agree": 3, "disagree": 0}, "on_each_pair's_order": {"agree": 3, "disagree": 0}, "mean_difference": -33.9, "mean_absolute_difference_as_percent_of_the_mean_size": 6.1, "mean_absolute_difference_in_changes_between_members_as_percent_of_their_mean_size": 33.6}, "HSE06 against r²SCAN+rVV10": {"on_each_member's_sign": {"agree": 3, "disagree": 0}, "on_each_pair's_order": {"agree": 3, "disagree": 0}, "mean_difference": -5.6, "mean_absolute_difference_as_percent_of_the_mean_size": 1.0, "mean_absolute_difference_in_changes_between_members_as_percent_of_their_mean_size": 2.8}}}, {"quantity": "the barrier on the lowest free path found, in meV per formula unit", "methods_and_checks": ["DFT, from structures that the learned potential PET-MAD proposed. Each semilocal functional has its own relaxations, and any other method is a single point on those of r²SCAN+rVV10. A film is a bulk cell, strained from its own composition's stress-free wurtzite phase. A barrier is its top over the starting state, so it leaves out the larger climb from any lower structure on the way. On a free path the rows of atoms needn't reverse in step, so its barrier depends on the cell's size. The main method is r²SCAN+rVV10. The other methods have only the saddle that is highest in the main one. Barriers have no measured values. The nearest checks against measurements follow, for r²SCAN+rVV10. The steepest slope of a uniform reversal's energy against its polarisation, in stress-free cells, against alloy films' coercive fields: 4.0 times as large on 9 values (mark 50%). This missed our marks. In clamped AlScN it's 6 times. Films switch by nuclei and moving walls. That slope's relative changes, against those of coercive fields: the changes are 39% off; 12 of 14 go the right way. This met our marks."], "members": [{"member": "n = 0 (Al36Sc12N48)", "r²SCAN+rVV10": 86.6, "r²SCAN": 81.6, "PBEsol": 83.7, "LDA": 88.0, "HSE06": 80.4}, {"member": "n = 4 (Al32Sc12Ga4N48)", "r²SCAN+rVV10": 86.9, "r²SCAN": 81.5, "PBEsol": 83.5, "LDA": 88.3, "HSE06": 79.5}, {"member": "n = 8 (Al28Sc12Ga8N48)", "r²SCAN+rVV10": 94.5, "r²SCAN": 90.6, "PBEsol": 89.6, "LDA": 93.8, "HSE06": 89.4}], "agreement": {"margin": 2.0, "all methods": {"on_each_member's_sign": {"agree": 3, "disagree": 0}, "on_each_pair's_order": {"agree": 2, "disagree": 0, "too_close_to_tell": 1}}, "r²SCAN against r²SCAN+rVV10": {"on_each_member's_sign": {"agree": 3, "disagree": 0}, "on_each_pair's_order": {"agree": 2, "disagree": 0, "too_close_to_tell": 1}, "mean_difference": -4.77, "mean_absolute_difference_as_percent_of_the_mean_size": 5.3, "mean_absolute_difference_in_changes_between_members_as_percent_of_their_mean_size": 19.0}, "PBEsol against r²SCAN+rVV10": {"on_each_member's_sign": {"agree": 3, "disagree": 0}, "on_each_pair's_order": {"agree": 2, "disagree": 0, "too_close_to_tell": 1}, "mean_difference": -3.73, "mean_absolute_difference_as_percent_of_the_mean_size": 4.2, "mean_absolute_difference_in_changes_between_members_as_percent_of_their_mean_size": 25.3}, "LDA against r²SCAN+rVV10": {"on_each_member's_sign": {"agree": 3, "disagree": 0}, "on_each_pair's_order": {"agree": 2, "disagree": 0, "too_close_to_tell": 1}, "mean_difference": 0.7, "mean_absolute_difference_as_percent_of_the_mean_size": 1.3, "mean_absolute_difference_in_changes_between_members_as_percent_of_their_mean_size": 26.6}, "HSE06 against r²SCAN+rVV10": {"on_each_member's_sign": {"agree": 3, "disagree": 0}, "on_each_pair's_order": {"agree": 2, "disagree": 0, "too_close_to_tell": 1}, "mean_difference": -6.23, "mean_absolute_difference_as_percent_of_the_mean_size": 7.0, "mean_absolute_difference_in_changes_between_members_as_percent_of_their_mean_size": 29.1}}}, {"quantity": "the polarisation that reverses by the layered hexagonal structure, in μC/cm²", "methods_and_checks": ["DFT, from structures that the learned potential PET-MAD proposed. Each semilocal functional has its own relaxations, and any other method is a single point on those of r²SCAN+rVV10. A film is a bulk cell, strained from its own composition's stress-free wurtzite phase. The nearest checks against measurements follow, for r²SCAN+rVV10. The polarisation, against the remanent one of AlScN, AlBN, AlYN, AlGdN, GaScN and ZnMgO films: 7% off on 15 values (mark 10%); the changes are 37% off; 6 of 6 go the right way. This met our marks."], "members": [{"member": "n = 0 (Al36Sc12N48)", "r²SCAN+rVV10": 134.4, "r²SCAN": 134.2, "PBEsol": 133.7, "LDA": 135.6}, {"member": "n = 4 (Al32Sc12Ga4N48)", "r²SCAN+rVV10": 135.0, "r²SCAN": 134.8, "PBEsol": 134.5, "LDA": 136.6}, {"member": "n = 8 (Al28Sc12Ga8N48)", "r²SCAN+rVV10": 135.6, "r²SCAN": 135.2, "PBEsol": 135.2, "LDA": 137.4}], "agreement": {"margin": 0.3, "all methods": {"on_each_member's_sign": {"agree": 3, "disagree": 0}, "on_each_pair's_order": {"agree": 3, "disagree": 0}}, "r²SCAN against r²SCAN+rVV10": {"on_each_member's_sign": {"agree": 3, "disagree": 0}, "on_each_pair's_order": {"agree": 3, "disagree": 0}, "mean_difference": -0.267, "mean_absolute_difference_as_percent_of_the_mean_size": 0.2, "mean_absolute_difference_in_changes_between_members_as_percent_of_their_mean_size": 16.7}, "PBEsol against r²SCAN+rVV10": {"on_each_member's_sign": {"agree": 3, "disagree": 0}, "on_each_pair's_order": {"agree": 3, "disagree": 0}, "mean_difference": -0.533, "mean_absolute_difference_as_percent_of_the_mean_size": 0.4, "mean_absolute_difference_in_changes_between_members_as_percent_of_their_mean_size": 25.0}, "LDA against r²SCAN+rVV10": {"on_each_member's_sign": {"agree": 3, "disagree": 0}, "on_each_pair's_order": {"agree": 3, "disagree": 0}, "mean_difference": 1.53, "mean_absolute_difference_as_percent_of_the_mean_size": 1.1, "mean_absolute_difference_in_changes_between_members_as_percent_of_their_mean_size": 50.0}}}]}